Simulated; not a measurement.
{"formula": "LiCuVO4", "space_group": "Imma", "property": "pair of antisites", "of": {"defect": "Cu and Li on each other's sites", "charge": 0}, "method": {"name": "r²SCAN supercell, relaxed in a fixed cell", "program": "dft", "known_error": "It wasn't checked against measurement; in our tests larger cells changed it by up to 0.52 eV, and may change it by more where the two atoms aren't neighbours or leave their sites."}, "notes": ["Two nearby atoms of unlike elements, from among Cu, Li and V, were exchanged in an antiferromagnetic supercell of 112 atoms that repeats every 11.3 Å, and all atoms were relaxed in the fixed cell.", "Only the neutral defect was calculated, though in a crystal with a gap a charged one may cost less.", "The remaining notes are on the crystal's structure and ground state.", "r²SCAN can choose the wrong magnetic order, or give one to a crystal that really has none."], "caution": "The crystal's structure or ground state is in some doubt; see the notes after the results.", "structure": {"cell": {"a": 5.638, "b": 5.739, "c": 8.764}, "sites": [["Li", "4c", 0.25, 0.25, 0.25], ["Cu", "4a", 0, 0, 0], ["V", "4e", 0, 0.25, 0.6164], ["O", "8h", 0, 0.0137, 0.7269], ["O", "8i", 0.2366, 0.25, -0.001]], "relaxed_in": "r²SCAN", "starting_structure": "a measured one from the Crystallography Open Database"}, "values": {"energy_to_exchange_two_nearby_atoms_eV": 0.24}, "ground_state": {"method": "r²SCAN", "program": "dft", "energy_above_hull_meV_per_atom": 5, "magnetic_order": "antiferromagnetic"}, "notes_on_the_results": {"notes": ["The cheapest pair is Cu–Li (2.97 Å), whose exchange takes 0.24 eV.", "The mean distance to the atoms that were nearest to each site goes from 1.96 to 2.04 Å with Li on Cu's site (4 O) and from 2.12 to 2.08 Å with Cu on Li's site (6 O, which end at 1.95 to 2.36 Å).", "The exchanged atoms' moments: Cu +0.7 μB, against −0.7 on its own site. Each is counted in a sphere whose size follows the atom's shortest bond, so part of a change can come from that. It has a net moment of 2.00 μB. The crystal's gap in r²SCAN is 1.08 eV, and the swap leaves 1.0 empty states in it, about 0.8 eV above the valence band.", "A learned potential (PET-OMat) gave DFT its first guesses, and found no other low minimum by pushing the atoms around this pair, leaving aside any in which it goes back. Also relaxed: another Cu–Li (2.97 Å), at the same energy. Further pairs were relaxed only with that potential, which puts Cu–V (3.66 Å), another Cu–V (3.66 Å), a third Cu–V (3.66 Å) and 9 more higher, though it can misrank them.", "The remaining notes are on the crystal's structure and ground state.", "Learned potentials relaxed some other structures of this formula and put them higher, and DFT didn't calculate them, so one may still be lower.", "Without a U, the gap in r²SCAN of a compound with moments on an open d shell can be several times too narrow."]}, "run_times": {"this_property": ["The learned potential PET-OMat, relaxations of a supercell with an antisite pair (112 atoms, 14 defect positions): 3.6 min on 16 vCPUs (AMD EPYC).", "r²SCAN relaxation in a fixed cell, 5 runs (112 atoms, 8 k-points, spin-polarised): from 99 s to 2.0 min (both of those: 5 steps) on 16 vCPUs (AMD EPYC), summing to 9.1 min.", "r²SCAN single point, 6 runs (spin-polarised): from 14 s (28 atoms, 64 k-points) to 2.1 min (112 atoms, 16 k-points) on 16 vCPUs (AMD EPYC), summing to 7.0 min.", "Together these used 5.2 vCPU-hours.", "Its runs, timed or not, include those on the perfect crystal."]}}